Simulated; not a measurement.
{"formula": "Ca3YAl8", "space_group": "P3m1", "property": "optical response and colour of a metal", "method": {"name": "r²SCAN", "program": "dft", "known_error": "In our tests on 21 metals, its reflectance near 633 nm missed the measured one by 4 percentage points in the median, but by 19 to 28 in copper, TiN and AuAl₂, and in an earlier test by 38 in VN."}, "notes": ["The spectrum is that of independent particles, without local fields or spin–orbit coupling. The free electrons' damping isn't calculated, but taken as 0.1 eV. The transitions between bands are smeared by 0.1 eV, and their lifetimes, which would smooth peaks and dips, are left out.", "A reflectance is a flat surface's at normal incidence, and the colour is that of its mirror reflection in daylight. They and ε are means over polarisations. The film is free-standing and has that mean ε, and the sunlight is AM1.5G. The sphere is far smaller than the wavelength, and a value for a range is a mean over photon energy. The dip is the lowest clear local minimum from 390 to 750 nm, and its place is only rough.", "The lowest plasmon is taken as the first energy at which ε₁ rises through zero with an ε₂ under 2, or under 5 if that zero is sharp. The strongest peak of energy loss can lie far higher. Over 8 eV ε₁ often grazes zero, so the plasmon can be many eV wide, and another zero could have counted. Its energy hasn't been tested against measurement."], "caution": "The crystal's structure or ground state is in some doubt; see the notes after the results.", "structure": {"cell": {"a": 5.607, "c": 9.226}, "sites": [["Ca", "1a", 0, 0, 0], ["Ca", "1a", 0, 0, 0.3658], ["Ca", "1b", "1/3", "2/3", 0.4977], ["Y", "1b", "1/3", "2/3", 0.8642], ["Al", "1c", "2/3", "1/3", 0.431], ["Al", "1c", "2/3", "1/3", 0.9325], ["Al", "3d", 0.4969, 0.5031, 0.1792], ["Al", "3d", 0.8356, 0.1644, 0.686]], "relaxed_in": "r²SCAN", "starting_structure": "a calculated one from the Alexandria database"}, "values": {"unscreened_plasma_energy_of_free_electrons_eV": 4.16, "least_unscreened_plasma_energy_over_polarisations_eV": 4.07, "polarisation_of_plasmon_and_onset": "none, as they are those of the mean ε", "lowest_plasmon_eV": 13.45, "interband_onset_eV": null, "reflectance_percent": {"450 nm": 57, "550 nm": 57, "633 nm": 56, "650 nm": 56}, "permittivity_at_633_nm": {"ε1": -1.2, "ε2": 19}, "dip_in_reflectance": {"wavelength_nm": 630, "reflectance_percent": 56}, "interband_ε2": {"0.5 eV": 109, "0.75 eV": 60, "1 eV": 33, "1.25 eV": 24, "1.5 eV": 19, "2 eV": 20, "3 eV": 16, "5 eV": 5.7}, "plasmonic_quality_−ε1/ε2_at_633_nm": 0.06, "colour_CIELAB": {"L*": 80, "a*": -1, "b*": -1, "C*": 1}, "sunlight_absorbed_by_an_opaque_piece_percent": 35, "daylight_through_a_10_nm_film_percent": 21, "width_of_hyperbolic_range_eV": 0.0, "absorption_of_a_small_sphere_in_water_um2_per_um3": {"400 to 700 nm": 14, "700 to 1350 nm": 5.5}, "mean_interband_ε2_from_800_to_2500_nm": 43}, "ground_state": {"method": "r²SCAN", "program": "dft", "energy_above_hull_meV_per_atom": 25, "magnetic_order": "none"}, "notes_on_the_results": {"notes": ["The free electrons' plasma energy is 4.16 eV (4.1 across c and 4.3 along c). With the transitions between bands, the lowest plasmon lies at 13.45 eV, where the mean ε₁ rises through zero and ε₂, with the free electrons' part, is 0.10.", "The mean ε₂ of the transitions between bands is already over 1 at 0.3 eV, the lowest energy that is looked at, so no onset is given. A clear window, in which it stays under 1 just above the plasmon, is looked for only where the plasmon lies under 5 eV.", "At 633 nm, by axis, ε is 1.8 + 22i across c and −7.1 + 15i along c. Depending on the polarisation, it reflects 54% across c and 60% along c, a contrast of 7 points by the unrounded values.", "The absorption of a small sphere of it in water has no strong, clear peak between 0.5 and 5 eV, but rises to 86 μm² per μm³ by 5 eV. The sphere's plasmon needs ε₁ near −3.5 and a small ε₂.", "From 1.68 eV to 2.12 eV, ε₁ is negative for one polarisation and positive for another. But to count as hyperbolic it has to be larger in size than ε₂ in both, and no such range is 0.05 eV wide. Within that stretch it comes nearest at 1.92 eV, where ε is 1.9 + 21i across c and −7.9 + 15i along c.", "The remaining notes are on the crystal's structure and ground state.", "Another structure of this formula, one built by analogy with a form of Ca₃GdAl₈, in space group R3m, lies 17 meV per atom below the crystal."]}, "run_times": {"this_property": ["r²SCAN single point with independent-particle optics (12 atoms, 288 k-points, 127 bands, k·p interpolation between the k-points): 3.5 min on 4 vCPUs (Intel Xeon)."]}}